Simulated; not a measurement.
{"formula": "YAlTiO5", "space_group": "Pbam", "property": "large polarons", "method": {"name": "r²SCAN, by Fröhlich's model and Feynman's solution of it, from the band masses, the Born charges and the vibrations at Γ", "program": "dft", "known_error": "In our tests on six simple semiconductors and halides, the electrons' coupling lay within 20% of the value that follows from measurements in five (listed by Devreese, arXiv:cond-mat/0004497) and was half of it in CuCl (whose measured phonon we took from memory), and holes, edges of d or f bands and compounds of Pb, Bi or Po weren't tested."}, "notes": ["Masses are in electron masses, at the polar phonons' energy from each band edge, and α is the Fröhlich coupling. The model leaves out short-range forces, which can trap a carrier whatever its α.", "Here k is in the reciprocal vectors of the cell that is given.", "The remaining notes are on the crystal's structure and ground state.", "In a wide-gap oxide of Ti, V, Nb, Ta, Mo or W, the gap in r²SCAN is typically 0 to 15% below the measured edge of absorption, by our tests."], "values": {"electron_frohlich_coupling": 3.2, "electron_polaron_binding_meV": 266, "electron_polaron_mass_m_e": 4.3, "hole_frohlich_coupling": 6.28, "hole_polaron_binding_meV": null, "hole_polaron_mass_m_e": null, "mean_longitudinal_polar_phonon_meV": 80}, "structure": {"cell": {"a": 7.351, "b": 8.407, "c": 5.659}, "sites": [["Y", "4g", 0.1411, 0.3296, 0], ["Al", "4e", 0, 0, 0.243], ["Ti", "4h", 0.1236, 0.6464, 0.5], ["O", "4f", 0, 0.5, 0.2775], ["O", "4g", 0.1599, 0.0583, 0], ["O", "4h", 0.1496, 0.0723, 0.5], ["O", "8i", 0.1084, 0.7945, 0.2511]], "relaxed_in": "r²SCAN", "starting_structure": "a guess, made by putting other elements into another crystal's structure, and relaxing or resizing it with learned potentials"}, "ground_state": {"method": "r²SCAN", "program": "dft", "energy_above_hull_meV_per_atom": 0, "magnetic_order": "none"}, "notes_on_the_results": {"notes": ["ε∞ is 4.19 and ε₀ is 15.0, and 1/ε∞ − 1/ε₀, as a mean over directions, is 0.172. The longitudinal polar modes that screen most lie between 36 and 106 meV.", "Electrons, at Γ: the conductivity mass is 2.1, and α uses ⟨√m⟩² = 1.9. Summed over the polar modes, α is 3.20, and with a mean phonon of 79 meV the length √(ħ/2mω) is 5.0 Å. The polaron is bound by 266 meV, and its mass is 4.3. By direction and band, the masses run from about 1.1 to 3.8 or more, so one mass stands for them only roughly. So heavy a carrier, with so short a length, may really be a small polaron, which this model doesn't describe.", "Holes, at the zone-boundary point k = (0, 0, 0.5): the conductivity mass is 10, and α uses ⟨√m⟩² = 7.3, over 2 bands. Summed over the polar modes, α is 6.28, and with a mean phonon of 79 meV the length √(ħ/2mω) is 2.6 Å. The polaron is bound by 561 meV, and its mass is 100. With the band's anisotropy, the coupling adds to the polaron's mass, to first order, as α = 6.99 would in a round band. The bands' mixing, which is left out, would make the polaron heavier. By direction and band, the masses run from about 2.9 to 57 or more, so one mass stands for them only roughly. The polaron's binding and mass count as no value, since so strongly coupled a carrier may well trap itself and hop, which a large polaron's model doesn't describe. Many carriers would lie further from the edge than the band was followed, so the conductivity mass and the polaron's mass are rough.", "Each band within 0.12 eV of an edge is calculated out to 0.4 Å⁻¹ from it, and interpolated smoothly between the calculated directions. The conductivity mass is from the carriers' mean squared speed in those bands, by Boltzmann's weights. Their kT is set to two fifths of the phonons' energy, so that a parabolic band's current would be carried at that energy.", "For the coupling and the range of masses, a band is taken as a parabola in each direction, which understates α and the polaron's mass where it flattens further out. Where it doesn't reach the phonons' energy, the parabola is fitted where it comes nearest to that, and is rough. In the coupling, a split-off band counts by its Boltzmann factor at 300 K, or is left out if it's over 0.04 eV away and flat in some direction. A polaron's mass is the conductivity mass times the factor that Feynman's whole solution gives for the ellipsoid that best fits its band."]}, "run_times": {"this_property": ["r²SCAN DFPT Γ-point phonons, permittivity and Born charges with their ground state (32 atoms, 24 k-points, further k-points of its own for the field's response): 66 s on 16 vCPUs (AMD EPYC).", "r²SCAN single point with band energies, 2 runs (32 atoms, 24 k-points, bands at 56 k-points): 17 s each on 16 vCPUs (AMD EPYC).", "r²SCAN single point with band energies, 3 runs (32 atoms, 24 k-points): from 14 s (bands at 1 k-point) to 18 s (bands at 8 k-points) on 4 vCPUs (AMD EPYC), summing to 49 s.", "Together these used 30 vCPU-minutes."]}}